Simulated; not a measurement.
{"material": "amorphous SiO₂/largely crystalline HfO₂ with an oxide layer of 75% Pb and 25% Ce", "family": "dipole layers between amorphous silica and largely crystalline hafnia", "design": {"dopant": "Pb", "codopant": "Ce", "share": 25}, "added_cations_1e14_per_cm2": {"Ce": 1.81, "Pb": 5.44}, "method": "Learned potentials made this structure. NEP89 quenched the two films, and PET-MAD relaxed them, and then, with every mass set to 25 u, melted the middle of the stack at 5000 K, held it at 3200 K for 4.5 ps, cooled it to 1400 K in 9 ps and then to 100 K, and relaxed it. r²SCAN at 500 eV (PAW, Γ point, dipole correction) then relaxed it for up to 12 steps, towards 0.12 eV/Å. Atoms tagged 0 stayed where the potentials put them, and those tagged 2 moved as one body. The undoped stacks' and crystalline oxides' values were calculated beforehand in the DFT code, with the same PAW files. A threshold shift is the vacuum step of a blank, which is the same stack with a layer of HfO₂, less this stack's.", "check_against_measurements": "This method missed its check: for six elements, differences between mean shifts were 0.32 V off, where 0.25 was allowed and predicting no change gives 0.44. That supports a large change's direction, and not its size. The other quantities are unchecked. No measured shift was compared for Ce. No measured shift was compared for Pb.", "limits": "There is no silicon channel, gate metal or fixed charge, and the layer was put at the interface by hand. The potentials have no explicit long-range electrostatics. PET-MAD's energies favour large dipoles more than r²SCAN's do, so it probably exaggerates differences between layers. The slab's free faces can set its gap. The melt's height is fixed by an assumed volume for each oxide, which the added thickness mostly repeats.", "note": "This is one small glass. Its step scatters from glass to glass by 0.6 to 1.2 V, depending on the layer, so only the mean of many is a prediction. A state's shares are as the DFT code divides it among the atoms, and another division would give other shares.", "zero_of_the_shifts": "The blank only adds HfO₂ to HfO₂, which should shift nothing, yet its vacuum step lies 0.26 ± 0.05 V from that of the stack with no layer, for an unknown cause. So the zero of these shifts is unsure by about that much, and those from the blank were mostly more negative than the measured ones.", "threshold_shift_of_all_cells_V": {"mean": -0.707, "standard_error": 0.065, "cells": 122, "mean_from_the_stack_with_no_layer": -0.448}, "r2SCAN": {"vacuum_step_hafnia_less_silica_eV": -0.278, "slab_gap_eV": 0.967, "highest_filled_state_shares": {"O": 0.96, "Si": 0.0, "Hf": 0.04, "Ce": 0.0, "Pb": 0.0}, "lowest_empty_state_shares": {"O": 0.04, "Si": 0.0, "Hf": 0.0, "Ce": 0.96, "Pb": 0.0}, "threshold_shift_V": -1.344, "largest_force_left_eV_per_angstrom": 0.08, "dopants": {"Ce": {"effective_coordination_number": 5.33, "oxygen_bond_angstrom": 2.259, "share_of_its_oxygens_on_Si": 0.36, "share_of_its_oxygens_on_Hf": 0.64}, "Pb": {"effective_coordination_number": 3.24, "oxygen_bond_angstrom": 2.354, "share_of_its_oxygens_on_Si": 0.5, "share_of_its_oxygens_on_Hf": 0.64}}, "Si_O_Si_bridges": 41, "oxygens_on_one_Si": 14, "O_O_bonds": 0}, "structure_from_the_learned_potentials": {"cell_angstrom": [10.5, 10.5, 29.0], "elements": "O Si O Si O O O Si Si Si Si O O O O O O O Si O O O O O O O O Si Si O O O Si Si Si Si O O O O O Si O Si Si O O Si O O O Si Si Si O O Si O O O O O O O O O O Si Si O O Si O O O O Hf O Hf O Hf O O O O O O O Hf O O O O Hf O Hf Hf Hf Hf Hf O O O O O O O O Hf Hf O O O O O O O O Hf Hf O O Hf O Hf O O Hf O Hf O Hf O O Hf O Hf O Hf Hf O Hf O O Ce Pb Pb O O Pb O O Ce O Pb O Pb O O Pb O O", "tags": "111000110111011110001100110111010010110011110001111000000001000001000001122112111111121221121221221122221211112111222112122222222112112122121122111111111111111111", "positions_angstrom": [[8.911, 1.522, 15.558], [3.331, 2.119, 11.916], [7.482, 2.071, 12.333], [8.991, 2.382, 6.168], [5.299, 9.043, 7.067], [9.316, 6.219, 5.082], [2.589, 7.608, 10.407], [4.906, 8.132, 16.174], [4.609, 7.704, 7.65], [1.414, 4.054, 11.082], [6.33, 2.714, 11.412], [1.707, 10.069, 9.838], [9.418, 9.768, 7.43], [2.371, 0.973, 15.698], [6.926, 5.59, 9.461], [4.446, 9.08, 11.724], [4.351, 5.126, 9.347], [3.86, 3.095, 7.955], [1.38, 1.75, 6.527], [6.755, 5.609, 5.075], [0.197, 3.024, 11.16], [4.814, 7.917, 9.214], [10.026, 8.776, 5.081], [5.055, 3.831, 5.816], [4.945, 2.012, 11.963], [6.599, 2.443, 9.814], [8.08, 2.36, 7.522], [4.199, 7.902, 10.712], [9.664, 5.722, 11.485], [9.277, 7.109, 12.257], [10.437, 7.407, 7.28], [5.96, 4.31, 11.488], [5.292, 5.45, 5.748], [2.692, 6.386, 6.099], [2.586, 0.755, 9.184], [8.342, 5.941, 8.708], [5.054, 6.59, 11.298], [9.458, 5.628, 9.837], [0.071, 2.704, 6.44], [8.96, 0.892, 5.464], [1.944, 4.263, 9.552], [1.614, 1.057, 14.252], [8.633, 4.683, 12.217], [1.325, 8.631, 10.515], [9.948, 10.167, 5.931], [8.339, 5.241, 7.267], [8.464, 3.611, 5.249], [7.562, 1.518, 8.833], [0.774, 5.452, 11.671], [1.026, 8.735, 12.1], [2.688, 1.12, 13.022], [4.161, 2.634, 6.433], [5.199, 0.071, 7.582], [8.218, 5.172, 5.648], [0.951, 0.298, 5.929], [2.693, 2.35, 5.762], [10.4, 7.28, 5.649], [2.547, 5.174, 7.192], [3.906, 0.121, 8.56], [10.441, 8.377, 9.676], [8.208, 7.57, 8.549], [5.4, 6.366, 7.115], [3.919, 6.022, 5.065], [6.625, 0.3, 8.29], [1.715, 1.569, 8.09], [2.894, 1.705, 10.422], [4.995, 1.237, 6.456], [9.597, 8.398, 8.279], [3.162, 4.442, 8.52], [3.12, 7.67, 6.993], [1.366, 6.71, 5.247], [5.594, 5.396, 10.312], [2.914, 0.034, 19.155], [1.806, 9.788, 23.931], [1.806, 6.29, 23.935], [4.328, 8.556, 17.662], [1.299, 1.212, 19.721], [1.804, 2.787, 23.931], [9.974, 8.595, 13.545], [9.628, 4.856, 14.836], [7.851, 8.184, 17.401], [9.2, 8.453, 15.485], [7.028, 3.755, 17.652], [0.264, 2.864, 20.282], [0.364, 6.436, 20.27], [4.211, 4.54, 21.922], [0.722, 1.614, 17.87], [9.46, 4.546, 21.92], [2.956, 8.039, 23.507], [5.284, 6.029, 20.312], [5.389, 9.789, 20.231], [9.464, 8.038, 21.922], [10.392, 4.959, 17.445], [2.953, 1.038, 23.504], [6.731, 1.04, 22.118], [9.946, 6.413, 16.075], [0.37, 9.788, 22.402], [5.621, 6.29, 22.406], [10.275, 4.72, 19.518], [6.306, 5.048, 16.383], [9.457, 1.044, 21.919], [1.486, 4.54, 22.117], [9.497, 9.792, 23.87], [9.495, 2.792, 23.871], [3.041, 2.469, 19.841], [9.498, 6.29, 23.877], [8.205, 10.189, 17.545], [8.37, 5.121, 19.542], [0.949, 8.118, 19.238], [6.571, 4.52, 19.438], [6.735, 4.541, 22.116], [4.789, 0.91, 17.668], [9.814, 7.634, 17.937], [0.771, 7.152, 14.694], [4.207, 1.039, 21.921], [7.058, 6.289, 23.934], [4.248, 9.791, 23.879], [3.747, 8.982, 15.361], [3.121, 10.19, 17.085], [8.202, 1.04, 23.503], [0.518, 9.85, 20.18], [4.248, 6.287, 23.875], [8.207, 8.039, 23.506], [1.49, 8.039, 22.115], [2.953, 4.537, 23.505], [7.054, 2.792, 23.932], [6.738, 8.038, 22.117], [5.617, 2.791, 22.405], [7.056, 9.788, 23.932], [4.607, 1.083, 19.658], [4.967, 6.564, 15.809], [5.618, 9.788, 22.406], [7.848, 6.334, 16.362], [6.504, 7.509, 18.608], [0.368, 2.79, 22.402], [5.638, 2.87, 20.219], [8.205, 4.54, 23.505], [1.482, 1.039, 22.115], [4.747, 7.932, 19.63], [0.37, 6.291, 22.406], [6.365, 8.837, 16.03], [3.573, 4.456, 19.791], [4.212, 8.045, 21.924], [4.244, 2.789, 23.874], [10.12, 0.049, 16.519], [6.897, 10.165, 11.564], [10.234, 0.915, 11.285], [2.715, 3.629, 12.026], [4.756, 4.716, 18.214], [2.732, 7.616, 13.651], [8.636, 0.801, 9.776], [1.89, 4.651, 18.914], [9.033, 3.123, 13.986], [6.781, 4.208, 14.684], [6.643, 0.774, 16.16], [1.358, 9.264, 17.445], [7.043, 5.987, 13.234], [2.805, 7.454, 19.448], [0.65, 2.346, 14.172], [1.624, 3.585, 16.87], [0.663, 10.204, 14.3], [8.579, 9.789, 12.889]]}, "structure_after_r2SCAN": {"cell_angstrom": [10.5, 10.5, 29.0], "elements": "O Si O Si O O O Si Si Si Si O O O O O O O Si O O O O O O O O Si Si O O O Si Si Si Si O O O O O Si O Si Si O O Si O O O Si Si Si O O Si O O O O O O O O O O Si Si O O Si O O O O Hf O Hf O Hf O O O O O O O Hf O O O O Hf O Hf Hf Hf Hf Hf O O O O O O O O Hf Hf O O O O O O O O Hf Hf O O Hf O Hf O O Hf O Hf O Hf O O Hf O Hf O Hf Hf O Hf O O Ce Pb Pb O O Pb O O Ce O Pb O Pb O O Pb O O", "tags": "111000110111011110001100110111010010110011110001111000000001000001000001122112111111121221121221221122221211112111222112122222222112112122121122111111111111111111", "positions_angstrom": [[8.682, 1.656, 15.339], [3.316, 2.15, 11.885], [7.477, 2.12, 12.306], [8.991, 2.382, 6.168], [5.299, 9.043, 7.067], [9.316, 6.219, 5.082], [2.591, 7.648, 10.388], [4.694, 8.185, 15.91], [4.609, 7.704, 7.65], [1.416, 4.05, 11.058], [6.286, 2.71, 11.4], [1.717, 10.14, 9.897], [9.418, 9.768, 7.43], [2.212, 1.058, 15.548], [6.945, 5.595, 9.492], [4.494, 9.107, 11.666], [4.361, 5.147, 9.315], [3.86, 3.095, 7.955], [1.38, 1.75, 6.527], [6.755, 5.609, 5.075], [0.235, 2.988, 11.076], [4.825, 7.924, 9.207], [10.026, 8.776, 5.081], [5.055, 3.831, 5.816], [4.926, 1.988, 12.014], [6.569, 2.402, 9.811], [8.08, 2.36, 7.522], [4.204, 7.899, 10.699], [9.664, 5.71, 11.397], [9.289, 7.113, 12.125], [10.437, 7.407, 7.28], [5.883, 4.278, 11.452], [5.292, 5.45, 5.748], [2.692, 6.386, 6.099], [2.601, 0.785, 9.185], [8.342, 5.941, 8.708], [5.036, 6.594, 11.286], [9.53, 5.63, 9.748], [0.071, 2.704, 6.44], [8.96, 0.892, 5.464], [1.941, 4.29, 9.538], [1.436, 1.176, 14.129], [8.584, 4.67, 12.028], [1.335, 8.677, 10.506], [9.948, 10.167, 5.931], [8.339, 5.241, 7.267], [8.464, 3.611, 5.249], [7.557, 1.523, 8.821], [0.76, 5.428, 11.666], [1.018, 8.755, 12.083], [2.526, 1.176, 12.911], [4.161, 2.634, 6.433], [5.199, 0.071, 7.582], [8.218, 5.172, 5.648], [0.951, 0.298, 5.929], [2.693, 2.35, 5.762], [10.4, 7.28, 5.649], [2.547, 5.174, 7.192], [3.906, 0.121, 8.56], [10.465, 8.42, 9.653], [8.208, 7.57, 8.549], [5.4, 6.366, 7.115], [3.919, 6.022, 5.065], [6.625, 0.3, 8.29], [1.715, 1.569, 8.09], [2.983, 1.784, 10.358], [4.995, 1.237, 6.456], [9.597, 8.398, 8.279], [3.162, 4.442, 8.52], [3.12, 7.67, 6.993], [1.366, 6.71, 5.247], [5.587, 5.396, 10.314], [2.679, 0.183, 18.898], [1.508, 9.958, 23.646], [1.508, 6.46, 23.65], [4.103, 8.588, 17.401], [1.066, 1.37, 19.475], [1.506, 2.958, 23.647], [9.873, 8.64, 13.41], [9.185, 5.215, 14.505], [7.612, 8.279, 17.196], [9.003, 8.493, 15.274], [6.805, 3.806, 17.469], [0.008, 3.015, 19.994], [0.11, 6.567, 20.007], [3.913, 4.71, 21.637], [0.464, 1.737, 17.616], [9.162, 4.716, 21.636], [2.658, 8.209, 23.222], [5.014, 6.172, 20.026], [5.126, 9.962, 19.97], [9.166, 8.208, 21.637], [10.166, 4.954, 17.139], [2.655, 1.209, 23.219], [6.433, 1.211, 21.833], [9.738, 6.513, 15.914], [0.072, 9.958, 22.117], [5.323, 6.46, 22.121], [10.054, 4.853, 19.234], [6.066, 5.078, 16.185], [9.159, 1.215, 21.634], [1.188, 4.71, 21.832], [9.199, 9.962, 23.585], [9.197, 2.963, 23.586], [2.792, 2.636, 19.497], [9.2, 6.46, 23.592], [7.98, 10.297, 17.264], [8.157, 5.317, 19.21], [0.692, 8.259, 19.04], [6.369, 4.672, 19.215], [6.437, 4.712, 21.831], [4.592, 0.964, 17.408], [9.577, 7.735, 17.732], [0.65, 7.222, 14.627], [3.909, 1.21, 21.636], [6.76, 6.46, 23.65], [3.95, 9.961, 23.594], [3.526, 9.021, 15.103], [2.923, 10.226, 16.879], [7.904, 1.211, 23.218], [0.253, 10.027, 19.906], [3.95, 6.458, 23.59], [7.909, 8.209, 23.221], [1.192, 8.21, 21.831], [2.655, 4.708, 23.221], [6.756, 2.962, 23.648], [6.44, 8.209, 21.832], [5.319, 2.961, 22.12], [6.758, 9.959, 23.647], [4.368, 1.242, 19.383], [4.745, 6.618, 15.536], [5.32, 9.959, 22.122], [7.575, 6.412, 16.221], [6.296, 7.741, 18.463], [0.07, 2.96, 22.118], [5.346, 3.044, 19.95], [7.907, 4.711, 23.22], [1.184, 1.209, 21.83], [4.501, 8.1, 19.402], [0.072, 6.461, 22.121], [6.148, 8.894, 15.783], [3.369, 4.623, 19.508], [3.914, 8.216, 21.64], [3.946, 2.96, 23.589], [9.907, 0.168, 16.34], [6.73, 10.096, 11.392], [10.146, 0.917, 11.279], [2.725, 3.668, 12.006], [4.572, 4.877, 17.918], [2.598, 7.434, 13.574], [8.675, 0.822, 9.704], [1.675, 4.859, 18.65], [8.833, 3.225, 13.865], [6.622, 4.187, 14.537], [6.41, 0.859, 15.892], [1.105, 9.393, 17.218], [7.178, 6.111, 13.276], [2.548, 7.642, 19.199], [0.512, 2.504, 14.123], [1.5, 3.658, 16.652], [0.416, 10.373, 14.145], [8.4, 9.695, 12.716]]}, "run_times": ["melt and quench of 2 cells with the learned potential PET-MAD, 64 runs (162 atoms): 2,190 to 7,304 s each on 4 vCPUs (AMD EPYC, Intel Xeon).", "r²SCAN relaxation, 128 runs (162 atoms): 320 to 14,587 s each on 16 vCPUs (AMD EPYC, Intel Xeon).", "HSE06 single point, 3 runs (162 atoms): 591 to 923 s each on 16 vCPUs (AMD EPYC)."]}